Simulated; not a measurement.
{"material": "amorphous SiO₂/largely crystalline HfO₂ with an oxide layer of 50% Ce and 50% Zr", "family": "dipole layers between amorphous silica and largely crystalline hafnia", "design": {"dopant": "Ce", "codopant": "Zr", "share": 50}, "added_cations_1e14_per_cm2": {"Ce": 3.63, "Zr": 3.63}, "method": "Learned potentials made this structure. NEP89 quenched the two films, and PET-MAD relaxed them, and then, with every mass set to 25 u, melted the middle of the stack at 5000 K, held it at 3200 K for 4.5 ps, cooled it to 1400 K in 9 ps and then to 100 K, and relaxed it. r²SCAN at 500 eV (PAW, Γ point, dipole correction) then relaxed it for up to 12 steps, towards 0.12 eV/Å. Atoms tagged 0 stayed where the potentials put them, and those tagged 2 moved as one body. The undoped stacks' and crystalline oxides' values were calculated beforehand in the DFT code, with the same PAW files. A threshold shift is the vacuum step of a blank, which is the same stack with a layer of HfO₂, less this stack's.", "check_against_measurements": "This method missed its check: for six elements, differences between mean shifts were 0.32 V off, where 0.25 was allowed and predicting no change gives 0.44. That supports a large change's direction, and not its size. The other quantities are unchecked. No measured shift was compared for Ce. No measured shift was compared for Zr.", "limits": "There is no silicon channel, gate metal or fixed charge, and the layer was put at the interface by hand. The potentials have no explicit long-range electrostatics. PET-MAD's energies favour large dipoles more than r²SCAN's do, so it probably exaggerates differences between layers. The slab's free faces can set its gap. The melt's height is fixed by an assumed volume for each oxide, which the added thickness mostly repeats.", "note": "This is one small glass. Its step scatters from glass to glass by 0.6 to 1.2 V, depending on the layer, so only the mean of many is a prediction. A state's shares are as the DFT code divides it among the atoms, and another division would give other shares.", "zero_of_the_shifts": "The blank only adds HfO₂ to HfO₂, which should shift nothing, yet its vacuum step lies 0.26 ± 0.05 V from that of the stack with no layer, for an unknown cause. So the zero of these shifts is unsure by about that much, and those from the blank were mostly more negative than the measured ones.", "threshold_shift_of_all_cells_V": {"mean": -0.404, "standard_error": 0.06, "cells": 124, "mean_from_the_stack_with_no_layer": -0.144}, "r2SCAN": {"vacuum_step_hafnia_less_silica_eV": -1.058, "slab_gap_eV": 0.47, "highest_filled_state_shares": {"Si": 0.01, "O": 0.94, "Hf": 0.05, "Zr": 0.0, "Ce": 0.0}, "lowest_empty_state_shares": {"Si": 0.0, "O": 0.03, "Hf": 0.0, "Zr": 0.0, "Ce": 0.97}, "threshold_shift_V": -1.247, "largest_force_left_eV_per_angstrom": 0.039, "dopants": {"Ce": {"effective_coordination_number": 4.91, "oxygen_bond_angstrom": 2.217, "share_of_its_oxygens_on_Si": 0.4, "share_of_its_oxygens_on_Hf": 0.55}, "Zr": {"effective_coordination_number": 5.13, "oxygen_bond_angstrom": 2.067, "share_of_its_oxygens_on_Si": 0.45, "share_of_its_oxygens_on_Hf": 0.5}}, "Si_O_Si_bridges": 38, "oxygens_on_one_Si": 20, "O_O_bonds": 0}, "structure_from_the_learned_potentials": {"cell_angstrom": [10.5, 10.5, 29.0], "elements": "Si O Si Si Si O O Si O O Si O O O O O Si O Si O O O O Si O Si Si O O O O Si O O O Si Si Si O O O Si Si Si Si O Si O O O O O O Si O O Si O O O O O O O O O Si O O Si O O Hf Hf O O O O Hf O Hf O O O O O O O Hf O O O O Hf Hf O O O Hf Hf O O Hf Hf O O O Hf O O O O O O O Hf Hf O Hf O O O O O O O O Hf O Hf O Hf Hf O O Hf O Hf O Hf O Hf Hf O O O O Zr Zr Ce O O O O O O Ce O O Zr O O O Ce O O Zr Ce", "tags": "000101000001100001110101011000110100001110110110101011000011010011101011212221211122111211212222122122212211221122212211112211121211211221221111111111111111111111111111", "positions_angstrom": [[4.517, 4.554, 6.034], [3.075, 4.313, 6.727], [4.161, 9.939, 6.051], [8.913, 4.769, 11.306], [8.043, 7.101, 6.117], [4.283, 0.725, 10.055], [4.951, 3.144, 5.378], [3.866, 0.668, 8.532], [1.1, 3.578, 8.394], [8.564, 9.489, 8.483], [5.426, 1.963, 6.394], [2.603, 8.304, 13.757], [2.942, 2.031, 11.994], [9.339, 2.092, 8.122], [1.422, 2.11, 6.287], [8.844, 5.83, 5.52], [1.598, 0.598, 6.867], [0.473, 9.761, 12.767], [6.767, 0.63, 12.228], [9.125, 4.228, 12.811], [9.036, 8.365, 6.179], [5.135, 5.944, 12.164], [6.899, 2.22, 6.96], [0.49, 6.363, 12.153], [2.257, 0.732, 8.346], [6.221, 6.144, 10.954], [1.847, 8.909, 12.468], [7.51, 6.721, 7.614], [4.508, 1.939, 7.748], [8.569, 0.456, 6.225], [4.206, 6.557, 14.759], [3.985, 8.191, 14.581], [5.689, 4.797, 7.141], [5.911, 4.53, 14.304], [2.621, 10.382, 5.832], [6.006, 6.187, 7.913], [9.541, 4.578, 6.236], [8.461, 1.982, 6.741], [6.9, 7.622, 10.942], [9.536, 0.569, 14.628], [1.318, 7.657, 11.576], [9.264, 9.726, 7.015], [4.735, 5.384, 13.654], [3.941, 6.808, 19.398], [1.624, 3.633, 6.841], [5.166, 0.65, 12.431], [3.776, 0.727, 11.59], [5.227, 0.574, 5.58], [5.588, 6.012, 9.462], [0.638, 4.596, 5.976], [1.289, 4.975, 11.896], [5.017, 7.252, 7.192], [2.605, 6.39, 18.56], [6.882, 8.753, 14.039], [9.304, 4.631, 7.869], [4.519, 5.859, 5.043], [5.155, 7.275, 5.566], [0.322, 10.137, 7.06], [3.392, 4.481, 13.693], [7.439, 9.723, 12.823], [6.736, 7.377, 5.182], [0.065, 6.58, 13.691], [4.384, 8.617, 5.145], [4.37, 9.854, 7.691], [0.783, 6.268, 16.599], [9.606, 3.684, 10.291], [0.475, 0.527, 13.81], [8.979, 3.137, 5.719], [9.268, 6.088, 18.23], [10.008, 3.449, 8.754], [7.316, 0.434, 10.715], [1.84, 0.516, 14.627], [3.902, 2.909, 22.437], [2.11, 4.637, 19.96], [9.146, 1.498, 21.952], [3.904, 1.537, 23.911], [2.155, 4.027, 22.135], [4.002, 8.212, 20.171], [0.404, 2.912, 22.432], [3.884, 3.184, 20.086], [5.643, 9.958, 19.97], [7.385, 1.876, 13.029], [5.651, 1.498, 21.951], [3.9, 6.796, 23.882], [5.299, 6.346, 18.664], [0.501, 5.835, 19.855], [5.439, 1.078, 18.589], [2.158, 9.283, 22.123], [5.764, 4.678, 20.017], [9.636, 6.251, 11.191], [7.403, 4.357, 23.955], [1.942, 3.636, 18.138], [3.899, 4.354, 23.957], [0.406, 8.167, 22.403], [5.651, 5.505, 23.521], [9.151, 4.024, 22.14], [8.643, 7.9, 16.231], [3.909, 9.593, 23.941], [9.156, 0.242, 23.529], [0.569, 7.348, 18.374], [5.651, 4.025, 22.145], [0.405, 4.357, 23.95], [7.406, 8.163, 22.407], [3.916, 2.477, 18.114], [0.402, 6.797, 23.875], [5.648, 6.752, 21.929], [3.879, 0.115, 20.477], [9.226, 4.758, 19.806], [5.66, 9.281, 22.126], [2.155, 6.756, 21.925], [5.912, 9.157, 18.071], [0.476, 3.341, 20.328], [7.4, 1.539, 23.912], [0.407, 9.594, 23.941], [0.405, 1.538, 23.902], [7.37, 2.005, 18.68], [3.907, 8.164, 22.405], [7.4, 6.797, 23.884], [6.35, 3.953, 16.157], [7.032, 9.695, 15.388], [3.896, 5.57, 20.495], [5.956, 3.628, 18.295], [9.147, 6.753, 21.926], [7.41, 9.594, 23.946], [2.353, 1.118, 18.523], [0.457, 8.567, 20.338], [1.974, 9.036, 18.263], [2.154, 5.505, 23.514], [4.17, 3.864, 16.567], [7.4, 2.91, 22.438], [6.698, 1.881, 16.531], [9.086, 9.885, 19.929], [9.152, 5.504, 23.516], [7.054, 5.766, 16.602], [7.457, 5.72, 19.948], [5.658, 0.242, 23.53], [2.159, 1.5, 21.95], [0.422, 2.099, 18.51], [9.155, 9.282, 22.124], [2.158, 0.243, 23.527], [8.652, 0.526, 18.054], [2.061, 10.073, 19.987], [2.097, 10.36, 16.589], [7.411, 8.52, 20.262], [7.343, 4.972, 11.024], [9.442, 8.7, 18.353], [8.356, 3.795, 15.44], [1.837, 3.413, 12.95], [5.58, 0.062, 16.631], [9.011, 6.154, 15.179], [7.378, 0.545, 20.154], [0.253, 1.955, 13.007], [2.89, 9.87, 11.711], [7.36, 3.246, 20.365], [1.116, 3.785, 14.842], [0.579, 9.05, 16.114], [8.311, 9.071, 10.524], [9.148, 3.218, 18.445], [7.598, 7.327, 13.931], [9.358, 9.875, 16.423], [3.861, 1.091, 16.518], [3.899, 9.096, 15.919], [0.391, 1.007, 16.87], [7.416, 7.253, 18.192], [0.242, 0.622, 19.87], [5.285, 8.646, 13.746], [8.919, 2.609, 13.978], [2.34, 5.001, 16.021]]}, "structure_after_r2SCAN": {"cell_angstrom": [10.5, 10.5, 29.0], "elements": "Si O Si Si Si O O Si O O Si O O O O O Si O Si O O O O Si O Si Si O O O O Si O O O Si Si Si O O O Si Si Si Si O Si O O O O O O Si O O Si O O O O O O O O O Si O O Si O O Hf Hf O O O O Hf O Hf O O O O O O O Hf O O O O Hf Hf O O O Hf Hf O O Hf Hf O O O Hf O O O O O O O Hf Hf O Hf O O O O O O O O Hf O Hf O Hf Hf O O Hf O Hf O Hf O Hf Hf O O O O Zr Zr Ce O O O O O O Ce O O Zr O O O Ce O O Zr Ce", "tags": "000101000001100001110101011000110100001110110110101011000011010011101011212221211122111211212222122122212211221122212211112211121211211221221111111111111111111111111111", "positions_angstrom": [[4.517, 4.554, 6.034], [3.075, 4.313, 6.727], [4.161, 9.939, 6.051], [9.146, 4.811, 11.331], [8.043, 7.101, 6.117], [4.42, 0.729, 10.006], [4.951, 3.144, 5.378], [3.866, 0.668, 8.532], [1.1, 3.578, 8.394], [8.564, 9.489, 8.483], [5.426, 1.963, 6.394], [3.008, 8.258, 13.733], [3.271, 2.032, 12.012], [9.339, 2.092, 8.122], [1.422, 2.11, 6.287], [8.844, 5.83, 5.52], [1.598, 0.598, 6.867], [0.849, 9.743, 12.808], [7.094, 0.659, 12.196], [9.4, 4.274, 12.826], [9.036, 8.365, 6.179], [5.384, 5.962, 12.184], [6.899, 2.22, 6.96], [0.85, 6.338, 12.085], [2.257, 0.732, 8.346], [6.41, 6.173, 10.94], [2.2, 8.872, 12.48], [7.51, 6.721, 7.614], [4.508, 1.939, 7.748], [8.569, 0.456, 6.225], [4.6, 6.532, 14.786], [4.399, 8.158, 14.547], [5.689, 4.797, 7.141], [6.296, 4.524, 14.277], [2.621, 10.382, 5.832], [6.006, 6.187, 7.913], [9.541, 4.578, 6.236], [8.461, 1.982, 6.741], [7.069, 7.668, 10.888], [9.934, 0.609, 14.62], [1.668, 7.652, 11.543], [9.264, 9.726, 7.015], [5.08, 5.357, 13.675], [4.409, 6.741, 19.365], [1.624, 3.633, 6.841], [5.497, 0.637, 12.347], [4.066, 0.719, 11.579], [5.227, 0.574, 5.58], [5.696, 6.014, 9.488], [0.638, 4.596, 5.976], [1.636, 4.947, 11.822], [5.017, 7.252, 7.192], [3.062, 6.317, 18.545], [7.292, 8.724, 13.982], [9.304, 4.631, 7.869], [4.519, 5.859, 5.043], [5.155, 7.275, 5.566], [0.322, 10.137, 7.06], [3.736, 4.458, 13.723], [7.779, 9.74, 12.755], [6.736, 7.377, 5.182], [0.48, 6.556, 13.633], [4.384, 8.617, 5.145], [4.37, 9.854, 7.691], [1.237, 6.273, 16.567], [9.7, 3.668, 10.306], [0.87, 0.552, 13.795], [8.979, 3.137, 5.719], [9.758, 6.049, 18.238], [10.008, 3.449, 8.754], [7.652, 0.46, 10.679], [2.259, 0.629, 14.571], [4.402, 2.852, 22.385], [2.601, 4.566, 19.944], [9.645, 1.441, 21.9], [4.404, 1.48, 23.859], [2.655, 3.97, 22.083], [4.445, 8.158, 20.112], [0.903, 2.855, 22.38], [4.372, 3.142, 20.029], [6.145, 9.934, 19.934], [7.714, 1.886, 13.004], [6.15, 1.441, 21.899], [4.4, 6.74, 23.83], [5.763, 6.292, 18.623], [0.977, 5.748, 19.884], [5.924, 1.04, 18.537], [2.657, 9.227, 22.071], [6.247, 4.63, 19.981], [9.958, 6.243, 11.163], [7.902, 4.3, 23.904], [2.417, 3.581, 18.093], [4.399, 4.298, 23.905], [0.906, 8.11, 22.351], [6.15, 5.448, 23.469], [9.651, 3.967, 22.088], [9.073, 7.855, 16.198], [4.408, 9.536, 23.889], [9.655, 0.185, 23.477], [1.024, 7.272, 18.433], [6.15, 3.968, 22.093], [0.904, 4.3, 23.898], [7.905, 8.107, 22.355], [4.39, 2.428, 18.069], [0.902, 6.74, 23.823], [6.148, 6.695, 21.877], [4.371, 0.061, 20.414], [9.688, 4.696, 19.787], [6.16, 9.224, 22.074], [2.655, 6.7, 21.873], [6.408, 9.119, 18.03], [0.978, 3.258, 20.288], [7.9, 1.482, 23.861], [0.907, 9.538, 23.889], [0.904, 1.481, 23.85], [7.864, 1.966, 18.623], [4.406, 8.107, 22.353], [7.9, 6.74, 23.832], [6.77, 3.932, 16.131], [7.453, 9.654, 15.323], [4.384, 5.522, 20.477], [6.438, 3.589, 18.242], [9.646, 6.696, 21.874], [7.909, 9.537, 23.894], [2.843, 1.061, 18.485], [0.963, 8.478, 20.28], [2.396, 8.987, 18.156], [2.654, 5.448, 23.462], [4.616, 3.838, 16.537], [7.9, 2.854, 22.386], [7.144, 1.85, 16.457], [9.565, 9.847, 19.876], [9.652, 5.448, 23.464], [7.527, 5.725, 16.56], [7.929, 5.682, 19.907], [6.157, 0.186, 23.478], [2.658, 1.444, 21.898], [0.919, 2.045, 18.494], [9.655, 9.225, 22.072], [2.658, 0.186, 23.475], [9.103, 0.473, 18.0], [2.566, 9.99, 19.911], [2.545, 10.341, 16.511], [7.91, 8.482, 20.203], [7.59, 5.072, 11.02], [9.963, 8.675, 18.288], [8.78, 3.772, 15.425], [2.169, 3.421, 12.952], [6.04, 0.035, 16.595], [9.458, 6.114, 15.136], [7.878, 0.525, 20.112], [0.593, 1.956, 12.947], [3.228, 9.843, 11.723], [7.854, 3.21, 20.308], [1.424, 3.812, 14.821], [1.035, 9.093, 15.887], [8.53, 9.059, 10.526], [9.64, 3.162, 18.41], [8.079, 7.35, 13.824], [9.826, 9.822, 16.374], [4.326, 1.066, 16.46], [4.342, 9.078, 15.867], [0.846, 0.944, 16.864], [7.874, 7.224, 18.156], [0.734, 0.542, 19.827], [5.697, 8.577, 13.685], [9.276, 2.591, 13.96], [2.736, 4.96, 16.033]]}, "run_times": ["melt and quench of 2 cells with the learned potential PET-MAD, 64 runs (168 atoms): 3,961 to 6,236 s each on 4 vCPUs (AMD EPYC, Intel Xeon).", "r²SCAN relaxation, 126 runs (168 atoms): 419 to 7,261 s each on 16 vCPUs (AMD EPYC, Intel Xeon).", "HSE06 single point, 4 runs (168 atoms): 572 to 2,660 s each on 16 vCPUs (AMD EPYC, Intel Xeon).", "r²SCAN relaxation, with no result as it passed its time limit: 21,604 s on 16 vCPUs (AMD EPYC)."]}